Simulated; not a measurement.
{"formula": "BiSc4Te3", "space_group": "I4/mmm", "property": "orbital make-up of the electronic states", "method": {"name": "r²SCAN+rVV10, with Löwdin's projections of the states", "program": "our DFT code", "known_error": "In our tests on 61 crystals, our DFT code and VASP agreed within 0.05 eV on a centre and 1 point on a share nine times in ten, but another choice of orbitals often changes a share by 10 to 60% of itself, and typically moves a centre by 0.1 eV, or by 0.3 for an early metal's d and 0.7 for a metal's p."}, "notes": ["Our DFT code projects the states on free atoms' orbitals, made orthogonal by Löwdin's method, and our own script averages over energy, so counts and shares are approximate.", "A shell's centre is the mean energy of the middle 80% of its filled states, over all its element's atoms, and its marks are the means around their 10% and 90% points. Its count includes its share of the bonds, so a formally empty shell has one too.", "Energies are from the Fermi level, and states are counted down to −17 eV. A shell may have gaps between its marks, so its centre is a mean and needn't be a level. Weight in a distant band can pull a mark far out, and the centre too.", "Densities of states are of both spins, and are converged to about 5%, except beside narrow peaks and in dips. Those at the Fermi level are averaged over about 0.1 eV, so beside a steep edge they take in its tail.", "The rest of the states lies in shells that aren't named, such as most elements' outer s, or in no orbital, as between the atoms. Most metals' empty p shells aren't projected on, so their neighbours' counts and shares take in part of that weight.", "The d shell of Sc is wide enough to take in part of the neighbours' states, so its weight in the filled states and at the Fermi level can be too high.", "These states are calculated without spin–orbit coupling, which would split Bi 6p and Te 5p."], "values": {"filled_shells": {"Bi 6s": {"electrons_per_atom": 1.7, "centre_eV": -11.74, "lower_mark_eV": -11.9, "upper_mark_eV": -11.0}, "Bi 6p": {"electrons_per_atom": 4.1, "centre_eV": -3.11, "lower_mark_eV": -5.4, "upper_mark_eV": -2.1}, "Sc 3d": {"electrons_per_atom": 1.9, "centre_eV": -2.79, "lower_mark_eV": null, "upper_mark_eV": -0.2}, "Te 5s": {"electrons_per_atom": 1.7, "centre_eV": -12.92, "lower_mark_eV": -13.4, "upper_mark_eV": -12.2}, "Te 5p": {"electrons_per_atom": 4.7, "centre_eV": -4.63, "lower_mark_eV": -5.9, "upper_mark_eV": -3.3}}, "states_at_the_fermi_level_per_eV_per_atom": 0.62, "mean_states_per_eV_per_atom_in_ranges_from_the_fermi_level": {"−1.5 to 0 eV": 0.25, "−0.3 to 0 eV": 0.55, "0 to 0.3 eV": 0.78, "0 to 1.5 eV": 1.88}, "shares_at_the_fermi_level_percent": {"Sc 3d": 87, "Te 5p": 4, "Bi 6p": 2, "the rest": 7}, "states_at_the_fermi_level_per_eV_per_atom_of_its_element": {"Bi 6s": 0.007, "Bi 6p": 0.099, "Sc 3d": 1.08, "Te 5s": 0.005, "Te 5p": 0.058}}, "structure": {"cell": {"a": 5.891, "c": 11.777}, "sites": [["Bi", "2a", 0, 0, 0], ["Sc", "4c", 0, 0.5, 0], ["Sc", "4e", 0, 0, 0.2509], ["Te", "2b", 0, 0, 0.5], ["Te", "4d", 0, 0.5, 0.25]], "relaxed_in": "r²SCAN+rVV10", "starting_structure": "a calculated one from the Alexandria database"}, "ground_state": {"method": "r²SCAN+rVV10", "program": "our DFT code", "energy_above_hull_meV_per_atom": 56, "magnetic_order": "none"}, "notes_on_the_results": {"notes": ["Part of Sc 3d lies far down, among the s bands, which pull its lower mark down to −7.5 eV, so that isn't given as a value.", "Within 1.5 eV of the Fermi level the density of states, per eV and atom and averaged over about 0.1 eV, is highest (3.29) at +1.25 eV. Within 1.5 eV of the Fermi level it is lowest (0.039) at −1.45 eV."]}, "run_times": {"this_property": ["Our DFT code, r²SCAN+rVV10 single point with density of states (8 atoms, 7×7×7 k-mesh, 13×13×13 k-mesh for the density of states): 21 s on 16 vCPUs (AMD EPYC)."]}}